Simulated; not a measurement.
{"material": "amorphous Zn₆₆In₁₇W₁₇ oxide", "family": "amorphous oxide semiconductors", "design": {"base": "Zn", "second": "W", "second_percent": 17, "third": "In", "third_percent": 17, "fourth": null, "fourth_percent": 0}, "nominal_atomic_percent": {"In": 7.01, "O": 58.76, "W": 7.01, "Zn": 27.22}, "method": "One cell of this glass, which learned potentials quenched from the melt and DFT then relaxed. One cell's values scatter about the glass's. Springs kept the hot anions from pairing. So fast a quench leaves more disorder than a real glass has, and the composition may really crystallise or unmix. VASP then calculated the cells in r²SCAN+rVV10 at one k-point, without spin. A cell counts as relaxed if no force is over 0.15 eV/Å. A learned potential proposes how the ions follow a strain or a field, and directions in which it slides are pinned. That can leave one cell's modulus a fifth too high. The moduli are Voigt's averages, an upper bound. Neighbours are counted within 1.32 times the cation's usual distance to its three nearest anions, and their means are over the cations. The mean bond length averages each kind of bond's median. The formation energy is from the elements' crystals and molecules, whose runs had their own cutoff and k-meshes, with no correction. The electrons' responses are plain r²SCAN's. ε∞ is from our DFT code, by perturbation theory on a 3×3×3 mesh, with the cells as VASP had relaxed them. The ions' part of κ is VASP's, with Born charges from a finite field at one k-point. The spectrum is VASP's, of independent electrons on a 3×3×3 mesh, with the empty bands raised by HSE06's shift. Tauc's line is fitted where α is 30,000 to 200,000 per cm, and no gap is given where it ends well below the cells' lowest transitions. The index is at 633 nm, from our DFT code's ε∞, with that spectrum's dispersion.", "check_against_measurements": {"summary": "Against measurements on dense films and bulk glasses of oxides and oxynitrides, this method's mean error, and its root-mean-square error in a change, were: density 1% low and 5% (45 cases); Young's modulus 18% low and 21% (29 cases); index 1% high and 3% (34 cases); dielectric constant κ 3% low and 37% (76 cases); Tauc gap 13% low and 23% (31 cases, and 1 with no value). Over amorphous materials of all sorts, they were 1% high and 2% for 50 bond lengths, and 1% high and 13% for 53 coordination numbers. No formation energy or thermal conductivity was compared. Those cases had ε∞ from VASP's finite field at one k-point, so the index and κ with our DFT code's ε∞ haven't been compared with measurements.", "properties": {"density": {"bar": "met", "least_change_taken_as_resolved": "12%"}, "Young's modulus": {"bar": "missed, with an error in a change of 21% (23% among films), against a bar of 11% and 64% for predicting no change", "least_change_taken_as_resolved": "26%"}, "refractive index": {"bar": "missed, with an error in a change of 4.1% among films, against a bar of 3.5% and 19% for predicting no change", "least_change_taken_as_resolved": "7%"}, "dielectric constant κ": {"bar": "missed, with an error in a change of 37% (45% among films), against a bar of 15% and 90% for predicting no change", "least_change_taken_as_resolved": "57%"}, "mean bond length": {"bar": "missed, with an error in a change of 2.7% among films, against a bar of 2% and 22% for predicting no change", "least_change_taken_as_resolved": "4%"}, "mean coordination number": {"bar": "missed, with an error in a change of 13% (15% among films), against a bar of 10% and 69% for predicting no change", "least_change_taken_as_resolved": "17%"}}}, "atoms_in_the_cell": {"In": 8, "O": 61, "W": 7, "Zn": 28}, "density_g_per_cm3": 6.321, "youngs_modulus_gpa": 88.904, "mean_coordination": 4.628, "mean_bond_length_angstrom": 1.998, "formation_energy_ev_per_atom": -1.79, "static_dielectric_constant": 14.908, "refractive_index": 2.108, "bulk_modulus_gpa": 84.858, "shear_modulus_gpa": 33.539, "electronic_dielectric_constant": 4.222, "hse06_gap_between_levels_at_gamma_ev": 3.168, "failures": [], "structure_from_the_learned_potential": {"cubic_cell_side_angstrom": 11.024, "positions_angstrom": {"In": [[2.447, 3.903, 9.516], [10.746, 7.329, 5.636], [5.749, 1.404, 1.996], [7.883, 6.568, 7.958], [10.525, 10.423, 3.856], [0.222, 10.78, 0.262], [1.018, 2.271, 4.934], [9.748, 5.256, 2.672]], "O": [[1.044, 0.798, 6.616], [6.202, 7.685, 3.701], [2.081, 3.89, 0.72], [1.305, 7.501, 0.11], [6.658, 8.893, 0.889], [6.441, 10.631, 2.793], [4.589, 8.026, 10.78], [5.623, 3.302, 6.397], [2.896, 2.859, 5.798], [3.674, 1.788, 1.519], [9.518, 2.568, 10.757], [4.479, 0.59, 6.543], [10.043, 7.887, 9.634], [8.513, 3.629, 5.366], [1.003, 2.451, 8.807], [5.738, 4.567, 9.224], [3.489, 9.219, 3.211], [8.857, 5.235, 0.76], [4.333, 9.982, 9.125], [3.561, 6.017, 2.521], [8.978, 4.899, 8.403], [9.056, 8.084, 1.807], [0.727, 1.673, 0.982], [9.119, 10.692, 10.977], [9.17, 0.598, 2.629], [0.301, 3.975, 5.867], [1.878, 3.611, 3.34], [0.585, 6.129, 2.355], [0.437, 9.717, 2.052], [9.358, 10.747, 7.694], [5.992, 5.88, 0.741], [0.408, 10.791, 9.232], [10.18, 1.259, 4.88], [1.685, 1.043, 3.298], [3.52, 5.632, 10.407], [6.521, 6.058, 6.352], [6.556, 2.615, 0.487], [8.725, 9.48, 4.486], [1.753, 6.564, 5.242], [5.051, 7.001, 8.427], [7.315, 2.426, 3.086], [4.845, 1.829, 3.958], [5.405, 0.073, 0.173], [7.134, 6.929, 9.832], [6.485, 9.479, 6.241], [2.399, 10.46, 0.258], [0.66, 9.038, 4.899], [0.571, 5.228, 9.873], [7.125, 5.156, 3.039], [3.787, 2.328, 9.552], [9.895, 3.227, 3.092], [3.909, 8.34, 6.191], [9.105, 7.782, 6.892], [7.107, 9.548, 9.247], [6.905, 1.417, 8.902], [9.65, 2.187, 7.641], [9.276, 6.356, 4.404], [7.581, 1.126, 5.439], [2.022, 7.957, 8.776], [0.348, 6.465, 7.568], [3.14, 5.084, 7.713]], "W": [[8.626, 2.19, 4.266], [0.522, 6.964, 9.309], [4.506, 2.114, 5.665], [5.264, 6.135, 10.067], [0.073, 1.124, 8.041], [2.087, 2.491, 1.905], [5.763, 9.511, 10.39]], "Zn": [[2.063, 5.627, 3.617], [9.135, 9.669, 9.287], [0.022, 7.853, 1.665], [3.283, 7.141, 7.548], [2.772, 8.75, 10.432], [7.189, 4.209, 1.329], [1.735, 4.994, 6.457], [6.906, 10.476, 4.619], [5.715, 7.756, 5.605], [8.094, 1.418, 10.348], [7.512, 5.278, 4.886], [7.993, 7.056, 0.534], [7.924, 1.173, 7.375], [9.811, 4.029, 6.972], [5.422, 6.089, 2.702], [9.557, 4.35, 10.138], [5.125, 4.947, 7.314], [8.482, 9.514, 6.469], [2.337, 5.969, 1.015], [5.278, 9.046, 2.629], [3.513, 0.601, 10.202], [8.223, 10.074, 1.677], [5.672, 2.627, 9.69], [2.344, 10.38, 2.325], [9.795, 2.082, 1.505], [8.171, 7.824, 3.579], [4.807, 9.832, 7.239], [2.555, 8.475, 4.749]]}}, "structure_relaxed_by_dft": {"cubic_cell_side_angstrom": 10.961, "positions_angstrom": {"In": [[2.418, 3.864, 9.475], [10.698, 7.303, 5.665], [5.715, 1.387, 1.95], [7.765, 6.598, 7.936], [10.477, 10.396, 3.85], [0.214, 10.713, 0.263], [1.003, 2.274, 4.934], [9.66, 5.262, 2.678]], "O": [[1.052, 0.781, 6.573], [6.17, 7.645, 3.671], [2.081, 3.874, 0.737], [1.284, 7.448, 0.115], [6.633, 8.798, 0.878], [6.402, 10.559, 2.744], [4.543, 7.946, 10.784], [5.645, 3.284, 6.312], [2.885, 2.867, 5.792], [3.657, 1.75, 1.471], [9.496, 2.483, 10.597], [4.461, 0.583, 6.531], [9.916, 7.779, 9.649], [8.462, 3.612, 5.312], [1.0, 2.418, 8.78], [5.684, 4.56, 9.143], [3.475, 9.134, 3.172], [8.856, 5.192, 0.714], [4.285, 9.859, 9.096], [3.571, 5.954, 2.56], [8.834, 4.899, 8.337], [9.043, 8.036, 1.824], [0.705, 1.658, 1.008], [9.055, 10.602, 10.925], [9.085, 0.652, 2.628], [0.275, 3.997, 5.81], [1.882, 3.59, 3.348], [0.599, 6.083, 2.383], [0.429, 9.684, 2.062], [9.329, 10.721, 7.651], [5.887, 5.7, 0.736], [0.404, 10.678, 9.177], [10.109, 1.262, 4.862], [1.686, 1.031, 3.312], [3.434, 5.618, 10.324], [6.46, 6.038, 6.303], [6.56, 2.57, 0.441], [8.671, 9.455, 4.447], [1.764, 6.55, 5.261], [5.052, 7.017, 8.384], [7.221, 2.469, 3.038], [4.778, 1.781, 3.912], [5.419, 0.043, 0.138], [7.054, 6.937, 9.844], [6.454, 9.433, 6.207], [2.385, 10.401, 0.269], [0.652, 9.016, 4.912], [0.54, 5.145, 9.84], [7.218, 5.185, 2.984], [3.767, 2.309, 9.469], [9.848, 3.231, 3.054], [3.881, 8.315, 6.16], [9.055, 7.791, 6.921], [7.098, 9.488, 9.137], [6.84, 1.399, 8.798], [9.605, 2.205, 7.579], [9.25, 6.343, 4.441], [7.5, 1.127, 5.365], [1.967, 7.896, 8.715], [0.306, 6.378, 7.556], [3.14, 5.05, 7.682]], "W": [[8.56, 2.178, 4.192], [0.494, 6.89, 9.304], [4.489, 2.097, 5.631], [5.195, 6.105, 10.032], [0.059, 1.096, 7.995], [2.078, 2.47, 1.912], [5.765, 9.402, 10.306]], "Zn": [[2.062, 5.574, 3.658], [9.112, 9.584, 9.215], [0.08, 7.816, 1.725], [3.259, 7.104, 7.507], [2.761, 8.718, 10.33], [7.184, 4.179, 1.268], [1.709, 4.964, 6.473], [6.816, 10.409, 4.575], [5.656, 7.722, 5.554], [8.024, 1.352, 10.26], [7.477, 5.255, 4.871], [8.126, 7.042, 0.453], [7.875, 1.222, 7.284], [9.711, 4.056, 6.914], [5.439, 6.046, 2.68], [9.509, 4.279, 10.019], [5.086, 4.908, 7.235], [8.437, 9.506, 6.421], [2.344, 5.935, 1.055], [5.244, 8.963, 2.543], [3.499, 0.603, 10.162], [8.175, 10.014, 1.688], [5.648, 2.629, 9.602], [2.35, 10.333, 2.318], [9.718, 2.122, 1.452], [8.132, 7.778, 3.588], [4.786, 9.771, 7.219], [2.537, 8.45, 4.731]]}}, "run_times": ["r²SCAN response to a field in our DFT code, 4 runs (97 to 104 atoms): 28 to 32 s each on one H100."]}